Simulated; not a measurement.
{"formula": "Sc3Mg2", "space_group": "P4/mmm", "property": "magnetic moments under pressure", "method": {"name": "r²SCAN, from cells of slightly less and more volume with the shape and atoms relaxed, at 0 K", "program": "dft", "known_error": "In our tests of r²SCAN on three strongly magnetic metals, the net moment's fall with pressure was within 12% of the measured one in two of them, but three times too small in YFe₂, and in 29 crystals whose d ln m/d ln V was 1 or more, another meta-GGA found no magnetic order in half, and typically differed by a factor of two in the rest."}, "notes": ["The remaining notes are on the crystal's structure and ground state.", "r²SCAN can give a metal moments that are too large, or that the real one lacks, and can choose the wrong order."], "caution": "The crystal's structure or ground state is in some doubt; see the notes after the results.", "values": {"log_moment_slope_with_log_volume": 0.41, "hydrostatic_bulk_modulus_GPa": 52.6}, "structure": {"cell": {"a": 3.55, "c": 18.798}, "sites": [["Sc", "1a", 0, 0, 0], ["Sc", "1d", 0.5, 0.5, 0.5], ["Sc", "2g", 0, 0, 0.1955], ["Sc", "2g", 0, 0, 0.3938], ["Mg", "2h", 0.5, 0.5, 0.0978], ["Mg", "2h", 0.5, 0.5, 0.2944]], "relaxed_in": "r²SCAN", "starting_structure": "a calculated one from the Alexandria database"}, "ground_state": {"method": "r²SCAN", "program": "dft", "energy_above_hull_meV_per_atom": 12, "magnetic_order": "antiferromagnetic"}, "notes_on_the_results": {"notes": ["With 2% less and more volume (steps of 0.02 in ln V), and the shape and atoms relaxed, in the same magnetic order, the pressure changes by +1.09 and −1.01 GPa, which is a bulk modulus of 52.6 GPa. Each 1% of volume changes a by 0.33% and c by 0.33%.", "The integral of the spin density's size, which is 0.30 μB per atom, changes by −0.78% when squeezed and by +0.84% when stretched, so d ln m/d ln V is 0.41.", "The remaining notes are on the crystal's structure and ground state.", "Against the structure on which the magnetic orders were first compared, the lowest one's relaxation strains the crystal by up to 2.5% and shifts atoms by up to 0.07 Å."]}, "run_times": {"this_property": ["r²SCAN relaxation in a fixed cell, 7 runs (10 atoms, 392 k-points, spin-polarised): from 31 s (1 step) to 78 s (3 steps) on 16 vCPUs (AMD EPYC), summing to 6.2 min."]}}